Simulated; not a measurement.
{"formula": "BaMg2As2", "space_group": "P-3m1", "property": "self-trapping of a carrier as a small polaron", "of": {"carrier": "electron"}, "method": {"name": "r²SCAN+rVV10 supercell at one k-point, searched from several distortions in PBEsol, with the carrier's self-interaction avoided by taking its energy from an orbital of the distorted, neutral cell and its forces from a run with a twentieth of it", "program": "VASP 6.6.1, with our DFT code for the permittivities", "known_error": "In 34 cases in oxides and halides, of which only three were free holes, it agreed with measurement on whether a carrier traps itself."}, "notes": ["A starting distortion around a single atom was calculated for Ba, and for no other element.", "The remaining notes are on the crystal's structure and ground state.", "The gap in r²SCAN+rVV10 is typically 20 to 30% too narrow, by our tests."], "values": {"trapping_energy_eV": 0.0}, "structure": {"cell": {"a": 4.47, "c": 7.724}, "sites": [["Ba", "1a", 0, 0, 0], ["Mg", "2d", "1/3", "2/3", 0.3772], ["As", "2d", "1/3", "2/3", 0.7265]], "relaxed_in": "r²SCAN+rVV10", "starting_structure": "a calculated one from the Materials Project"}, "ground_state": {"method": "r²SCAN+rVV10", "program": "our DFT code", "energy_above_hull_meV_per_atom": 0, "magnetic_order": "none"}, "notes_on_the_results": {"notes": ["The supercell has 50 atoms, and its images lie 10.9 Å apart. In that cell, at one mean-value k-point, away from Γ, VASP relaxed one starting distortion with PBEsol, in which it never bound the electron, and then that one with r²SCAN+rVV10. In r²SCAN+rVV10, at that k-point, the undistorted cell's lowest empty orbital is 66% on Ba, 20% on As and 14% on Mg, counting only what lies within spheres about the atoms, which would miss much of it if it is s-like.", "No self-trapped electron was found. From the likeliest starting structure it spread too far to count as localised in both functionals, even when the forces that it exerts on the atoms were artificially increased. So the trapping energy is given as 0. A large polaron, wider than the cell, isn't ruled out."]}, "run_times": {"this_property": ["Our DFT code, r²SCAN single point, 2 runs (5 atoms): 5 s (75 k-points) and 10 s (375 k-points) on 4 vCPUs (AMD EPYC).", "Our DFT code, r²SCAN single point with band energies, 3 runs (5 atoms, 75 k-points): from 6 s (bands at 12 k-points) to 11 s (bands at 68 k-points) on 4 vCPUs (AMD EPYC), summing to 26 s.", "Our DFT code, r²SCAN DFPT Γ-point phonons, permittivity and Born charges with their ground state (5 atoms, 144 k-points, 320-point k-mesh for the density and further k-points of its own for the field's response): 25 s on 16 vCPUs (AMD EPYC)."]}}